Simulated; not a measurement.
{"formula": "Nb2Rh5Ga", "space_group": "Pbam", "property": "electric field gradients and quadrupole couplings", "method": {"name": "r²SCAN", "program": "dft", "known_error": "In our tests on 74 crystals, 83 quadrupole couplings of various elements lay typically 10% from the measured ones, and within 25% four times in five, though small ones can be far off."}, "notes": ["The gradients are for atoms at rest. Vzz is the tensor's principal value of largest size. A coupling is the size of eQVzz/h, for the isotope's tabulated quadrupole moment Q (Stone, IAEA, INDC(NDS)-0833, 2021). A site's number counts its element's sites in the structure's order."], "caution": "Some of these results are doubtful; see the notes after them.", "structure": {"cell": {"a": 5.454, "b": 10.72, "c": 3.99}, "sites": [["Nb", "4g", 0.1876, 0.1398, 0], ["Rh", "2b", 0, 0, 0.5], ["Rh", "4g", 0.2006, 0.3891, 0], ["Rh", "4h", 0.0605, 0.7453, 0.5], ["Ga", "2d", 0, 0.5, 0.5]], "relaxed_in": "r²SCAN", "starting_structure": "a calculated one from the Alexandria database"}, "values": {"sites": {"Nb": {"Vzz_1e21_V_per_m2": -2.02, "asymmetry": 0.77, "isotope": "93Nb", "quadrupole_coupling_size_MHz": 15.6, "highest_NQR_line_MHz": 2.47}, "Rh1": {"Vzz_1e21_V_per_m2": -5.41, "asymmetry": 0.87}, "Rh2": {"Vzz_1e21_V_per_m2": -4.69, "asymmetry": 0.57}, "Rh3": {"Vzz_1e21_V_per_m2": -5.35, "asymmetry": 0.62}, "Ga": {"Vzz_1e21_V_per_m2": 3.84, "asymmetry": 0.4, "Vzz_axis": "at 77° to its shortest bond (to Rh)", "isotope": "69Ga", "quadrupole_coupling_size_MHz": 15.9, "highest_NQR_line_MHz": 8.15}}}, "ground_state": {"method": "r²SCAN", "program": "dft", "energy_above_hull_meV_per_atom": 0, "magnetic_order": "none"}, "notes_on_the_results": {"notes": ["By Löwdin's projections, Ga's p orbital along the axis of Vzz holds 0.81 electrons, and the two across it 0.85 each on average. These counts move charge from anions to cations, so they compare only between sites with like neighbours, and to about 0.03 electron. In our tests an imbalance of under 0.2 electron followed the gradient poorly.", "At Nb, Rh1, Rh2 and Rh3, a coarser mesh of k-points may change the gradient by up to a quarter, or by 0.04 × 10²¹ V/m² where it is small.", "Where the asymmetry is near 1, Vzz's sign and axis say little."]}, "run_times": {"this_property": ["r²SCAN single point with electric field gradients, 2 runs (16 atoms): 34 s (378 k-points) and 46 s (800 k-points) on 16 vCPUs (Intel Xeon).", "r²SCAN single point (16 atoms, 378 k-points): 31 s on 16 vCPUs (Intel Xeon).", "Together these used 30 vCPU-minutes."]}}